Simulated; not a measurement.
{"formula": "CaVP2O7", "space_group": "P2_1/c", "property": "orbital make-up of the electronic states", "method": {"name": "r²SCAN+U (U = 1 eV on V), with Löwdin's projections of the states", "program": "our DFT code", "known_error": "In our tests on eleven compounds of Cr to Ni, VASP's U, which acts on other orbitals than our DFT code's, gave the d states 1 to 9 points more of the valence edge, in one made the lowest empty state another band's, and moved the d states' centre up by up to 0.4 eV and the anion's p down by up to 0.6 in the five where those were compared, while another choice of orbitals often changes a share by 10 to 60% of itself."}, "notes": ["Our DFT code projects the states on free atoms' orbitals, made orthogonal by Löwdin's method, and our own script averages over energy, so counts and shares are approximate.", "A shell's centre is the mean energy of the middle 80% of its filled states, over all its element's atoms, and its marks are the means around their 10% and 90% points. Its count includes its share of the bonds, so a formally empty shell has one too.", "What a shell has below the lowest energy that is counted, as in the 2s bands of N, O and F, is left out, so its count can be short.", "Energies are from the valence-band top, and states are counted down to −12 eV. A shell may have gaps between its marks, so its centre is a mean and needn't be a level. Weight in a distant band can pull a mark far out, and the centre too.", "The U lowers the filled states of the shell that it acts on and raises the empty ones, so these figures depend on its size.", "The shares of the highest filled and the lowest empty state are means over any states that are degenerate with them. Those within 0.3 eV can differ, since a flatter band nearby can outweigh that state.", "The empty d shell of Ca is projected on for the shares, and not for the counts.", "The d shell of Ca is wide enough to take in part of the neighbours' states, so its weight in the filled states can be too high.", "The remaining notes are on the crystal's structure and ground state.", "In our tests on oxides, the gap in r²SCAN with a U missed measured ones by 0.5 eV on average, and was about as often too wide as too narrow.", "r²SCAN+U can choose the wrong magnetic order, or give one to a crystal that really has none."], "caution": "Some of these results are doubtful; see the notes after them.", "structure": {"cell": {"a": 7.365, "b": 8.755, "c": 9.121, "beta": 116.64}, "sites": [["Ca", "4e", 0.2371, 0.0512, 0.3852], ["V", "4e", 0.2641, 0.0689, 0.8799], ["P", "4e", 0.0333, 0.7497, 0.9695], ["P", "4e", 0.4617, 0.732, 0.2692], ["O", "4e", 0.0219, 0.1069, 0.6381], ["O", "4e", 0.0552, 0.607, 0.3859], ["O", "4e", 0.1042, 0.2326, 0.9481], ["O", "4e", 0.2515, 0.6996, 0.1104], ["O", "4e", 0.3851, 0.2416, 0.2996], ["O", "4e", 0.4525, 0.6231, 0.8568], ["O", "4e", 0.4881, 0.589, 0.3731]], "relaxed_in": "r²SCAN+U (U = 1 eV on V)", "starting_structure": "a calculated one from the Materials Project"}, "values": {"filled_shells": {"V 3d": {"electrons_per_atom": 3.4, "centre_eV": -0.71, "lower_mark_eV": -5.9, "upper_mark_eV": 0.0}, "P 3p": {"electrons_per_atom": 0.9, "centre_eV": -7.79, "lower_mark_eV": -9.2, "upper_mark_eV": -5.3}, "O 2p": {"electrons_per_atom": 4.9, "centre_eV": -5.65, "lower_mark_eV": -8.7, "upper_mark_eV": -3.5}}, "shares_within_0.3_eV_of_the_valence_band_top_percent": {"V 3d": 90, "O 2p": 7, "P 3p": 1, "the rest": 1}, "shares_within_0.3_eV_of_the_conduction_band_bottom_percent": {"Ca 3d": 7, "V 3d": 3, "O 2p": 3, "P 3p": 2, "the rest": 86}, "shares_of_the_highest_filled_state_percent": {"V 3d": 89, "O 2p": 9, "the rest": 1}, "shares_of_the_lowest_empty_state_percent": {"Ca 3d": 6, "P 3p": 2, "V 3d": 1, "O 2p": 1, "the rest": 91}}, "ground_state": {"method": "r²SCAN+U", "program": "our DFT code", "energy_above_hull_meV_per_atom": 22, "magnetic_order": "antiferromagnetic"}, "notes_on_the_results": {"notes": ["The rest of the states lies in shells that aren't named, such as most elements' outer s, or in no orbital, as between the atoms. At the conduction-band bottom it is so large that the named shells are a poor description. Most metals' empty p shells aren't projected on, so their neighbours' counts and shares take in part of that weight.", "The remaining notes are on the crystal's structure and ground state.", "Another structure of this formula, one from the Materials Project in space group P-1, lies 22 meV per atom below the crystal."]}, "run_times": {"this_property": ["Our DFT code, r²SCAN+U single point with density of states, 2 runs (44 atoms, 36 k-points, 392-point k-mesh for the density of states, spin-polarised): 8.2 to 12 min each on 16 vCPUs (AMD EPYC).", "Of these, the runs added for the analysis of the shells (methods run: r²SCAN+U) used 2.2 vCPU-hours.", "Of these, the runs added for the analysis of the band edges (methods run: r²SCAN+U) used 3.1 vCPU-hours.", "A calculation may also rest on runs that weren't added for it."]}}